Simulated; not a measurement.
{"fragment": "CH2CH2I", "formula": "C2H4I", "covered_by": "acac*, 3 in the cell, or 1.9 a nm²", "abbreviations": {"acac": "acetylacetonate, C5H7O2"}, "face": "Rh(111)", "about": "Part of a network of reactions for the thermal atomic layer deposition of Rh on itself. The slab was cut from the crystal at rev-vdW-DF2's lattice (a = 3.811 Å), and is 6.6 Å thick, with its lowest 50% of atoms held. In rev-vdW-DF2's tests of this slab with Cl, CO and an adatom, a finer k-mesh than the energies' moved an energy of adsorption by up to 0.01 eV (0.6%), a wider cell (where the site was the same) by 0.04 eV (2.1%), and more held layers by 0.06 eV (3.0%), where the percentages are of those energies' mean size. The clean slab has no moment in rev-vdW-DF2, but r²SCAN+rVV10 has a magnetic state that is 3 meV an atom lower, which isn't used.", "method": "Plane-wave PAW DFT in our DFT code. rev-vdW-DF2 made the structures and vibrations, from starts that learned potentials proposed, and r²SCAN+rVV10, optB88-vdW and RPBE are single points on those structures. optB88-vdW is close kin to rev-vdW-DF2, so their agreement shows little. RPBE has no dispersion, so it binds large fragments too weakly, to the slab and to each other. A star marks what is adsorbed. Energies are electronic, with no zero-point energy unless they say so. PET-MAD ran with D3 dispersion. The slab is Rh100, with its lowest 50 atoms held, in a cell of 1.57 nm² by 25 Å, with a dipole correction. Its k-mesh is 2×2 shifted for structures and 3×3 for energies, which are extrapolated from a Gaussian smearing of 0.2 eV. Each energy had a search for lower electronic states. rev-vdW-DF2's also tested for a magnet, and the other methods have spin only where it found one. In a bond or a structure the slab's atoms are marked (s) and the layer's (l), and z is from the slab's highest atom under the layer alone. Atoms count as bonded within 1.22 times the sum of their covalent radii plus 0.1 Å, and hollows of different stacking aren't told apart. Wavenumbers are with the slab held still, so by the reduced mass the stretch of a bond to one of its atoms is too low, by up to about half where that atom is much the lighter. The layer is held still too, so the stretch of a heavy atom's bond to one of its light atoms can be several times too low. The layer's copies are spectators, and whatever the equation names is added to them. Every structure has that same count, which stay whole on the slab but are arranged anew, and its energy is taken against the layer alone, as its own search arranged it, which needn't be the lowest way. What is added can squeeze the spectators into the rest of a small cell, which can cost more than on a wide face at this coverage. Only a metal atom that is added, bare or in a complex, may bond to spectators, and not if one of its ligands is their like. Any other bond to one counts as another species, and so as another step. Whether such a layer would form, or last at a process's temperature, isn't tested here.", "the_layer_alone_in_rev-vdW-DF2": {"copies_by_their_bonds": {"C to 1 Rh (×3); O to 1 Rh; O to 2 Rh": 3}}, "known_errors": ["Against 9 binding energies of H, O and small molecules on Ru, Rh and Ir, derived from measurements, the mean absolute error was 0.33 eV (29% of the mean size) in rev-vdW-DF2, 0.49 (43%) in r²SCAN+rVV10, 0.33 (29%) in optB88-vdW and 0.29 (25%) in RPBE. In rev-vdW-DF2, all of them were too strong. RPBE's error is mostly that of NH₃ and two alkanes, which it binds too weakly or not at all. In rev-vdW-DF2, 7 differences between them of over 0.2 eV (0.61 on average) were 25% off, and 100% had the right sign. So rev-vdW-DF2 missed our pass mark (0.2 eV and 25%, with differences under 50% off and 85% right in sign). Trends between faces are barely tested. No measured case had a halogen, a precursor or a large ligand, or was on Mo or a compound.", "That check is of clean faces. Among spectators only two values were checked, water's binding among O on Ru and CO's barrier to burning among O on Rh (with 0.44 of a layer, against the measured 0.5), and the mean absolute error was 0.18 eV (20% of the mean size) in rev-vdW-DF2, 0.33 (37%) in r²SCAN+rVV10, 0.18 (21%) in optB88-vdW and 0.27 (30%) in RPBE. These are too few for a pass.", "A lower arrangement may exist. A fragment that is no step's reactant has seldom had such a start.", "Of 161 random states and tops on covered faces, a search twice as long from another seed found one lower by over 0.1 eV for 29 (18%), by 1.12 eV at most, and only a higher one for 25. It found one for 1 of the 2 that had none.", "In 14 random cases with no spin in the narrower cells, VASP's r²SCAN+rVV10 gave the saddles' heights over their two ends within 0.008 eV of this program's on average (1.0% of their mean size), and 0.04 eV at worst."], "search": "The learned potential PET-MAD relaxed 73 starts, and then 32 changes to the lowest. Some were set aside, as it broke up (26 starts); two spectators came within bonding distance (2 starts); it bonded to a spectator (1 start). Another learned potential relaxed the lowest again. DFT relaxed 4 of the proposed structures.", "reaction": "2 CH4(g) + HI(g) → CH2CH2I* + 2.5 H2(g)", "its_energy_eV": {"covered": {"rev-vdW-DF2": 0.72, "r²SCAN+rVV10": 0.71, "optB88-vdW": 0.77, "RPBE": 2.55, "range": "1.84 eV, 155% of their mean size (0.06 eV without RPBE)", "signs": "agree"}}, "in_rev-vdW-DF2": {"bonded": "C to 1 Rh; I to 3 Rh", "bonds_to_the_slab_Å": {"C1–Rh(s)": [2.12], "I7–Rh(s)": [2.68, 2.69, 2.85]}, "own_bonds_Å": {"C1–H2": 1.1, "C1–H3": 1.1, "C1–C4": 1.47, "C4–H5": 1.1, "C4–H6": 1.1, "C4–I7": 2.34}, "bader_charge_e": 0.19, "bader_charges_e": {"C1": -0.12, "H2": 0.09, "H3": 0.03, "C4": -0.12, "H5": 0.03, "H6": 0.08, "I7": 0.21}, "work_function_eV": {"the_layer_alone": 4.37, "with_it": 4.18}, "wavenumbers_cm-1": "57 61 107 119 174 227 321 432 564 732 942 956 1045 1053 1193 1349 1410 2923 2959 2998 3057", "to_the_nearest_spectators_Å": ["H6–O(l) 2.38", "H3–O(l) 2.43", "I7–O(l) 3.34"], "structure_Å": "C1 0.00 0.00 2.08; H2 0.61 -0.91 2.23; H3 0.60 0.89 2.33; C4 -1.22 -0.10 2.88; H5 -1.16 0.27 3.92; H6 -1.80 -1.03 2.80; I7 -2.78 1.44 2.06; Rh(s) -0.18 -0.01 -0.04; Rh(s) -1.52 2.35 -0.13; Rh(s) -4.28 2.33 -0.19; Rh(s) -2.89 -0.01 -0.19; O(l) -3.05 -2.64 1.57; O(l) 2.96 0.49 1.86; O(l) -3.58 4.68 1.88"}, "notes": ["On the clean face it relaxed to C2H4* + I*.", "Some of the clean face's values are from a cell of another width."], "doubts": ["Some of these results are doubtful; see the notes after them."], "notes_on_the_results": {"doubts": ["In rev-vdW-DF2 2 of 4 starts of CH2CH2I* didn't stay as they were. The lowest of those became C2H4* + I*, 1.03 eV below the given state, which may be short-lived."]}, "run_times": ["a search for a fragment's layers with the learned potential PET-MAD (226 atoms): 5,466 s on 16 vCPUs (AMD EPYC).", "anneals by molecular dynamics, and relaxations with a learned potential, and not DFT (142 atoms): 129 s on one shared H100.", "relaxations with a learned potential, and not DFT, 2 runs (142 to 149 atoms): 1 to 2 s each on one shared H100.", "rev-vdW-DF2 relaxation of a slab in our DFT code, 8 runs (142 to 149 atoms): 173 to 1,678 s each on 16 vCPUs (AMD EPYC, Intel Xeon).", "a run of our DFT code that needed more memory (142 atoms): 953 s on 16 vCPUs (AMD EPYC).", "rev-vdW-DF2 single point on a slab in our DFT code, with a search for lower electronic states (142 atoms): 484 s on 32 vCPUs (AMD EPYC).", "a search for a fragment's poses with the learned potential PET-MAD (107 atoms): 522 s on 16 vCPUs (Intel Xeon).", "a search for a fragment's poses among spectators with the learned potential PET-MAD (149 atoms): 633 s on 16 vCPUs (AMD EPYC).", "rev-vdW-DF2 single point on a slab in our DFT code, with a search for lower electronic states, 4 runs (142 to 149 atoms): 87 to 1,779 s each on 16 vCPUs (AMD EPYC, Intel Xeon).", "r²SCAN+rVV10 single point on a slab in our DFT code, with a search for lower electronic states, 2 runs (142 to 149 atoms): 490 to 516 s each on 16 vCPUs (AMD EPYC).", "optB88-vdW single point on a slab in our DFT code, with a search for lower electronic states, 2 runs (142 to 149 atoms): 153 to 167 s each on 16 vCPUs (AMD EPYC, Intel Xeon).", "RPBE single point on a slab in our DFT code, with a search for lower electronic states, 2 runs (142 to 149 atoms): 143 to 178 s each on 16 vCPUs (AMD EPYC, Intel Xeon).", "rev-vdW-DF2 force constants of an adsorbate by finite differences in our DFT code, 2 runs (149 atoms): 988 to 1,264 s each on 16 vCPUs (Intel Xeon)."]}